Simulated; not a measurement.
{"material": "amorphous SiO₂/largely crystalline HfO₂ with an oxide layer of 75% Zr and 25% Y", "family": "dipole layers between amorphous silica and largely crystalline hafnia", "design": {"dopant": "Y", "codopant": "Zr", "share": 75}, "added_cations_1e14_per_cm2": {"Y": 1.81, "Zr": 5.44}, "method": "Learned potentials made this structure. NEP89 quenched the two films, and PET-MAD relaxed them, and then, with every mass set to 25 u, melted the middle of the stack at 5000 K, held it at 3200 K for 4.5 ps, cooled it to 1400 K in 9 ps and then to 100 K, and relaxed it. r²SCAN at 500 eV (PAW, Γ point, dipole correction) then relaxed it for up to 12 steps, towards 0.12 eV/Å. Atoms tagged 0 stayed where the potentials put them, and those tagged 2 moved as one body. The undoped stacks' and crystalline oxides' values were calculated beforehand in the DFT code, with the same PAW files. A threshold shift is the vacuum step of a blank, which is the same stack with a layer of HfO₂, less this stack's.", "check_against_measurements": "This method missed its check: for six elements, differences between mean shifts were 0.32 V off, where 0.25 was allowed and predicting no change gives 0.44. That supports a large change's direction, and not its size. The other quantities are unchecked. Measured with Y alone, in other stacks: −0.14 V for 0.1 nm of its oxide, and −0.22 V for 0.7 nm (Zheng et al., IEEE Transactions on Electron Devices, 2022). No measured shift was compared for Zr.", "limits": "There is no silicon channel, gate metal or fixed charge, and the layer was put at the interface by hand. The potentials have no explicit long-range electrostatics. PET-MAD's energies favour large dipoles more than r²SCAN's do, so it probably exaggerates differences between layers. The slab's free faces can set its gap. The melt's height is fixed by an assumed volume for each oxide, which the added thickness mostly repeats.", "note": "This is one small glass. Its step scatters from glass to glass by 0.6 to 1.2 V, depending on the layer, so only the mean of many is a prediction. A state's shares are as the DFT code divides it among the atoms, and another division would give other shares.", "zero_of_the_shifts": "The blank only adds HfO₂ to HfO₂, which should shift nothing, yet its vacuum step lies 0.26 ± 0.05 V from that of the stack with no layer, for an unknown cause. So the zero of these shifts is unsure by about that much, and those from the blank were mostly more negative than the measured ones. This layer's mean shift is negative from the blank and positive from the stack with no layer, so the calculation doesn't show which way it moves a threshold.", "threshold_shift_of_all_cells_V": {"mean": -0.12, "standard_error": 0.061, "cells": 127, "mean_from_the_stack_with_no_layer": 0.141}, "r2SCAN": {"vacuum_step_hafnia_less_silica_eV": -0.6, "slab_gap_eV": 4.116, "highest_filled_state_shares": {"O": 0.96, "Si": 0.0, "Hf": 0.04, "Zr": 0.0, "Y": 0.0}, "lowest_empty_state_shares": {"O": 0.32, "Si": 0.01, "Hf": 0.05, "Zr": 0.6, "Y": 0.02}, "threshold_shift_V": -0.676, "largest_force_left_eV_per_angstrom": 0.083, "dopants": {"Y": {"effective_coordination_number": 4.95, "oxygen_bond_angstrom": 2.234, "share_of_its_oxygens_on_Si": 0.44, "share_of_its_oxygens_on_Hf": 0.33}, "Zr": {"effective_coordination_number": 5.86, "oxygen_bond_angstrom": 2.126, "share_of_its_oxygens_on_Si": 0.36, "share_of_its_oxygens_on_Hf": 0.61}}, "Si_O_Si_bridges": 41, "oxygens_on_one_Si": 13, "O_O_bonds": 0}, "structure_from_the_learned_potentials": {"cell_angstrom": [10.5, 10.5, 29.0], "elements": "O O O O O O Si O Si Si Si O O O O O Si Si Si O O O O O O Si Si Si O O O Si O O O O Si O O O O Si O O O O Si Si O O Si Si O O Si O O O O O Si Si Si Si O O O Si O O O Si O O Hf O O Hf Hf Hf O O O Hf O O O O Hf O O O Hf O O Hf O O O O Hf O Hf O O Hf O O O O O O Hf Hf Hf O Hf Hf O O O Hf Hf O Hf O O O Hf O Hf O O O O O O O O Hf Hf O O Hf O O Zr O O O O O O O Zr O Y O O Zr O Zr Zr O Y Zr O", "tags": "01000110010010111010110110011101111010000110111101110000110000011010101022221112112112212212212122211122122221112211111112221112121121212122221111111111111111111111111", "positions_angstrom": [[2.609, 7.785, 8.113], [8.632, 7.32, 18.017], [5.663, 5.964, 8.33], [4.306, 8.141, 6.165], [8.296, 1.01, 6.002], [3.676, 2.711, 11.838], [7.619, 0.572, 15.034], [8.242, 5.737, 7.325], [5.286, 4.387, 8.264], [9.024, 3.289, 10.984], [10.488, 8.053, 6.279], [6.395, 3.799, 7.255], [9.592, 10.096, 10.342], [2.153, 3.563, 5.545], [5.159, 3.698, 9.732], [1.426, 9.229, 9.912], [0.594, 5.514, 10.811], [8.825, 5.439, 5.839], [1.283, 7.904, 8.983], [3.838, 4.085, 7.602], [2.632, 3.167, 9.528], [9.743, 6.192, 11.322], [0.274, 1.742, 5.835], [7.434, 0.083, 16.628], [5.2, 5.555, 14.806], [6.728, 1.001, 6.332], [0.624, 3.317, 6.079], [3.804, 6.296, 15.154], [7.786, 6.89, 9.601], [7.195, 10.359, 9.746], [6.477, 1.127, 7.96], [5.726, 0.278, 9.084], [9.294, 3.097, 12.533], [4.638, 1.16, 9.917], [0.833, 0.304, 12.092], [6.797, 8.0, 7.349], [1.088, 2.972, 9.131], [1.538, 8.068, 5.761], [9.853, 0.628, 8.03], [2.889, 5.972, 6.09], [6.051, 10.086, 5.908], [1.75, 5.144, 13.454], [0.913, 1.452, 9.702], [4.785, 4.361, 5.185], [4.976, 2.727, 14.087], [0.098, 3.945, 10.2], [0.644, 0.027, 10.541], [8.703, 0.53, 9.402], [9.567, 6.902, 5.541], [8.689, 2.06, 9.998], [3.535, 2.546, 13.466], [8.135, 6.078, 10.961], [9.976, 4.324, 5.509], [4.895, 9.647, 8.23], [7.15, 6.618, 8.142], [6.222, 2.207, 5.348], [0.214, 5.1, 13.883], [1.248, 6.474, 9.74], [7.487, 4.775, 5.076], [0.604, 3.731, 7.634], [3.409, 4.463, 6.068], [5.507, 8.925, 6.911], [6.265, 3.812, 5.634], [4.017, 2.658, 10.277], [2.532, 3.815, 14.054], [0.049, 7.833, 7.931], [6.186, 10.422, 14.573], [2.859, 7.511, 6.53], [7.996, 4.471, 10.614], [9.984, 9.557, 5.93], [8.995, 10.276, 14.617], [9.77, 0.587, 6.423], [8.907, 3.583, 21.91], [1.914, 8.834, 21.917], [7.158, 10.248, 22.395], [3.658, 1.188, 23.924], [0.13, 4.684, 20.261], [3.692, 1.197, 17.854], [1.823, 3.428, 19.806], [5.409, 2.335, 23.498], [0.232, 7.427, 19.589], [7.166, 7.464, 20.12], [3.663, 8.879, 23.875], [0.171, 0.721, 18.549], [7.303, 6.546, 12.209], [1.91, 6.112, 22.107], [7.16, 6.439, 23.919], [0.05, 4.626, 16.413], [7.159, 4.998, 22.394], [1.91, 3.584, 21.913], [8.785, 4.847, 18.365], [5.412, 3.581, 21.911], [3.659, 10.247, 22.399], [9.006, 9.826, 18.368], [8.909, 8.832, 21.913], [7.092, 6.06, 18.689], [0.161, 6.438, 23.922], [5.408, 0.861, 22.11], [7.16, 1.189, 23.92], [3.15, 5.424, 16.364], [10.448, 6.054, 17.915], [3.689, 4.742, 20.171], [8.908, 2.336, 23.495], [3.661, 3.63, 23.869], [5.434, 7.278, 18.166], [1.912, 7.583, 23.499], [1.91, 0.862, 22.109], [0.159, 1.19, 23.922], [3.661, 6.437, 23.92], [3.631, 2.263, 19.643], [1.532, 9.242, 14.538], [4.116, 7.836, 15.591], [0.159, 10.249, 22.398], [3.66, 4.998, 22.393], [9.001, 8.461, 19.858], [7.142, 10.002, 20.23], [5.417, 3.35, 19.726], [1.825, 3.591, 16.364], [7.068, 4.768, 20.267], [0.223, 2.173, 20.04], [3.679, 2.697, 16.539], [5.41, 7.584, 23.495], [1.91, 2.335, 23.497], [0.159, 8.88, 23.873], [5.355, 8.665, 19.808], [3.72, 9.903, 20.305], [5.495, 4.715, 18.139], [8.909, 0.859, 22.107], [2.046, 8.668, 19.794], [5.408, 8.832, 21.91], [7.232, 0.774, 18.623], [7.15, 2.269, 20.042], [5.41, 6.11, 22.105], [8.954, 1.903, 18.274], [7.157, 8.881, 23.87], [5.692, 2.034, 17.966], [7.16, 3.632, 23.871], [1.616, 2.192, 17.9], [0.156, 3.631, 23.868], [0.159, 4.999, 22.395], [8.91, 7.584, 23.498], [8.91, 6.111, 22.108], [0.195, 9.943, 20.242], [8.973, 3.379, 19.792], [2.05, 10.16, 18.366], [2.331, 7.563, 17.954], [9.458, 3.687, 14.673], [7.282, 8.098, 15.733], [3.67, 10.27, 16.344], [0.126, 7.596, 16.494], [5.466, 9.979, 18.184], [1.811, 4.808, 18.285], [0.301, 10.308, 16.572], [1.76, 5.146, 11.836], [5.533, 9.311, 16.15], [3.681, 7.396, 20.049], [5.848, 3.451, 15.82], [0.464, 2.359, 15.175], [2.681, 6.368, 13.966], [1.98, 8.992, 16.443], [7.834, 4.757, 15.23], [3.683, 6.03, 18.483], [0.831, 0.479, 14.092], [7.769, 2.18, 15.026], [7.062, 6.487, 14.294], [9.106, 8.947, 16.453], [2.656, 1.276, 13.877]]}, "structure_after_r2SCAN": {"cell_angstrom": [10.5, 10.5, 29.0], "elements": "O O O O O O Si O Si Si Si O O O O O Si Si Si O O O O O O Si Si Si O O O Si O O O O Si O O O O Si O O O O Si Si O O Si Si O O Si O O O O O Si Si Si Si O O O Si O O O Si O O Hf O O Hf Hf Hf O O O Hf O O O O Hf O O O Hf O O Hf O O O O Hf O Hf O O Hf O O O O O O Hf Hf Hf O Hf Hf O O O Hf Hf O Hf O O O Hf O Hf O O O O O O O O Hf Hf O O Hf O O Zr O O O O O O O Zr O Y O O Zr O Zr Zr O Y Zr O", "tags": "01000110010010111010110110011101111010000110111101110000110000011010101022221112112112212212212122211122122221112211111112221112121121212122221111111111111111111111111", "positions_angstrom": [[2.609, 7.785, 8.113], [9.131, 7.065, 17.806], [5.663, 5.964, 8.33], [4.306, 8.141, 6.165], [8.296, 1.01, 6.002], [3.735, 2.665, 11.783], [8.052, 0.377, 14.854], [8.242, 5.737, 7.325], [5.286, 4.387, 8.264], [9.096, 3.288, 10.947], [10.488, 8.053, 6.279], [6.395, 3.799, 7.255], [9.634, 10.15, 10.404], [2.153, 3.563, 5.545], [5.194, 3.676, 9.711], [1.42, 9.193, 9.906], [0.697, 5.473, 10.812], [8.825, 5.439, 5.839], [1.283, 7.876, 8.982], [3.838, 4.085, 7.602], [2.678, 3.115, 9.485], [9.843, 6.157, 11.318], [0.274, 1.742, 5.835], [7.904, -0.131, 16.438], [5.58, 5.351, 14.596], [6.728, 1.001, 6.332], [0.624, 3.317, 6.079], [4.202, 6.091, 14.99], [7.847, 6.896, 9.569], [7.247, 10.34, 9.716], [6.477, 1.127, 7.96], [5.766, 0.25, 9.084], [9.426, 3.091, 12.477], [4.677, 1.126, 9.902], [1.017, 0.283, 12.076], [6.797, 8.0, 7.349], [1.127, 2.947, 9.116], [1.538, 8.068, 5.761], [9.853, 0.628, 8.03], [2.889, 5.972, 6.09], [6.051, 10.086, 5.908], [2.012, 5.032, 13.363], [0.946, 1.429, 9.673], [4.785, 4.361, 5.185], [5.275, 2.601, 13.898], [0.173, 3.922, 10.188], [0.707, 0.02, 10.55], [8.751, 0.534, 9.411], [9.567, 6.902, 5.541], [8.714, 2.078, 9.958], [3.79, 2.42, 13.393], [8.238, 6.08, 10.915], [9.976, 4.324, 5.509], [4.895, 9.647, 8.23], [7.15, 6.618, 8.142], [6.222, 2.207, 5.348], [0.469, 5.002, 13.766], [1.275, 6.425, 9.688], [7.487, 4.775, 5.076], [0.604, 3.731, 7.634], [3.409, 4.463, 6.068], [5.507, 8.925, 6.911], [6.265, 3.812, 5.634], [4.063, 2.619, 10.235], [2.779, 3.686, 13.984], [0.049, 7.833, 7.931], [6.622, 10.231, 14.391], [2.859, 7.511, 6.53], [8.079, 4.479, 10.574], [9.984, 9.557, 5.93], [9.429, 10.081, 14.438], [9.77, 0.587, 6.423], [9.417, 3.277, 21.717], [2.424, 8.528, 21.724], [7.668, 9.941, 22.202], [4.168, 0.882, 23.731], [0.645, 4.392, 20.091], [4.126, 0.957, 17.679], [2.319, 3.142, 19.632], [5.919, 2.029, 23.305], [0.712, 7.16, 19.43], [7.672, 7.16, 19.916], [4.173, 8.573, 23.682], [0.651, 0.454, 18.371], [7.408, 6.575, 12.148], [2.42, 5.806, 21.914], [7.67, 6.132, 23.726], [0.541, 4.473, 16.235], [7.669, 4.691, 22.201], [2.42, 3.278, 21.72], [9.332, 4.603, 18.22], [5.922, 3.275, 21.718], [4.169, 9.941, 22.206], [9.492, 9.57, 18.169], [9.419, 8.526, 21.72], [7.601, 5.768, 18.477], [0.671, 6.132, 23.729], [5.918, 0.554, 21.917], [7.67, 0.883, 23.727], [3.614, 5.196, 16.21], [10.962, 5.849, 17.748], [4.201, 4.452, 19.976], [9.418, 2.029, 23.302], [4.171, 3.324, 23.676], [5.923, 6.975, 17.991], [2.422, 7.277, 23.306], [2.42, 0.556, 21.916], [0.669, 0.884, 23.729], [4.171, 6.13, 23.727], [4.117, 1.977, 19.479], [1.981, 9.029, 14.368], [4.53, 7.624, 15.448], [0.669, 9.942, 22.205], [4.17, 4.691, 22.201], [9.475, 8.194, 19.667], [7.661, 9.703, 20.035], [5.91, 3.067, 19.535], [2.253, 3.36, 16.22], [7.562, 4.475, 20.057], [0.718, 1.885, 19.86], [4.12, 2.489, 16.391], [5.92, 7.278, 23.302], [2.42, 2.029, 23.304], [0.669, 8.574, 23.68], [5.854, 8.361, 19.617], [4.225, 9.613, 20.095], [5.997, 4.418, 17.927], [9.419, 0.553, 21.914], [2.54, 8.387, 19.604], [5.918, 8.526, 21.718], [7.709, 0.51, 18.447], [7.638, 1.981, 19.855], [5.92, 5.803, 21.912], [9.44, 1.642, 18.098], [7.667, 8.574, 23.677], [6.141, 1.741, 17.789], [7.67, 3.325, 23.679], [2.094, 1.911, 17.726], [0.666, 3.325, 23.676], [0.669, 4.693, 22.202], [9.42, 7.278, 23.306], [9.42, 5.805, 21.915], [0.682, 9.663, 20.048], [9.475, 3.105, 19.61], [2.514, 9.873, 18.166], [2.787, 7.274, 17.783], [9.805, 3.518, 14.599], [7.732, 7.898, 15.58], [4.147, 10.061, 16.167], [0.624, 7.42, 16.323], [5.994, 9.666, 17.999], [2.295, 4.522, 18.118], [0.771, 10.115, 16.345], [1.949, 5.101, 11.737], [5.992, 9.12, 15.965], [4.169, 7.106, 19.858], [6.215, 3.226, 15.662], [0.77, 2.178, 15.091], [3.016, 6.203, 13.866], [2.471, 8.726, 16.245], [8.197, 4.566, 15.247], [4.179, 5.75, 18.298], [1.163, 0.275, 14.091], [8.162, 1.984, 14.868], [7.456, 6.27, 14.212], [9.566, 8.725, 16.274], [2.97, 1.138, 13.869]]}, "run_times": ["melt and quench of 2 cells with the learned potential PET-MAD, 64 runs (167 atoms): 2,131 to 6,857 s each on 4 vCPUs (AMD EPYC, Intel Xeon).", "r²SCAN relaxation, 127 runs (167 atoms): 118 to 1,053 s each on 16 vCPUs (AMD EPYC, Intel Xeon).", "HSE06 single point, 4 runs (167 atoms): 379 to 1,100 s each on 16 vCPUs (AMD EPYC)."]}